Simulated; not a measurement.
{"material": "amorphous In₆₂Si₁₉Zn₁₉ oxide", "family": "amorphous oxide semiconductors", "design": {"base": "In", "second": "Zn", "second_percent": 19, "third": "Si", "third_percent": 19, "fourth": null, "fourth_percent": 0}, "nominal_atomic_percent": {"In": 24.8, "O": 60.0, "Si": 7.6, "Zn": 7.6}, "method": "One cell of this glass, which learned potentials quenched from the melt and DFT then relaxed. One cell's values scatter about the glass's. Springs kept the hot anions from pairing. So fast a quench leaves more disorder than a real glass has, and the composition may really crystallise or unmix. VASP then calculated the cells in r²SCAN+rVV10 at one k-point, without spin. A cell counts as relaxed if no force is over 0.15 eV/Å. A learned potential proposes how the ions follow a strain or a field, and directions in which it slides are pinned. That can leave one cell's modulus a fifth too high. The moduli are Voigt's averages, an upper bound. Neighbours are counted within 1.32 times the cation's usual distance to its three nearest anions, and their means are over the cations. The mean bond length averages each kind of bond's median. The formation energy is from the elements' crystals and molecules, whose runs had their own cutoff and k-meshes, with no correction. The electrons' responses are plain r²SCAN's. ε∞ is from our DFT code, by perturbation theory on a 3×3×3 mesh, with the cells as VASP had relaxed them. The ions' part of κ is VASP's, with Born charges from a finite field at one k-point. The spectrum is VASP's, of independent electrons on a 3×3×3 mesh, with the empty bands raised by HSE06's shift. Tauc's line is fitted where α is 30,000 to 200,000 per cm, and no gap is given where it ends well below the cells' lowest transitions. The index is at 633 nm, from our DFT code's ε∞, with that spectrum's dispersion.", "check_against_measurements": {"summary": "Against measurements on dense films and bulk glasses of oxides and oxynitrides, this method's mean error, and its root-mean-square error in a change, were: density 1% low and 5% (45 cases); Young's modulus 18% low and 21% (29 cases); index 1% high and 3% (34 cases); dielectric constant κ 3% low and 37% (76 cases); Tauc gap 13% low and 23% (31 cases, and 1 with no value). Over amorphous materials of all sorts, they were 1% high and 2% for 50 bond lengths, and 1% high and 13% for 53 coordination numbers. No formation energy or thermal conductivity was compared. Those cases had ε∞ from VASP's finite field at one k-point, so the index and κ with our DFT code's ε∞ haven't been compared with measurements.", "properties": {"density": {"bar": "met", "least_change_taken_as_resolved": "12%"}, "Young's modulus": {"bar": "missed, with an error in a change of 21% (23% among films), against a bar of 11% and 64% for predicting no change", "least_change_taken_as_resolved": "26%"}, "refractive index": {"bar": "missed, with an error in a change of 4.1% among films, against a bar of 3.5% and 19% for predicting no change", "least_change_taken_as_resolved": "7%"}, "dielectric constant κ": {"bar": "missed, with an error in a change of 37% (45% among films), against a bar of 15% and 90% for predicting no change", "least_change_taken_as_resolved": "57%"}, "mean bond length": {"bar": "missed, with an error in a change of 2.7% among films, against a bar of 2% and 22% for predicting no change", "least_change_taken_as_resolved": "4%"}, "mean coordination number": {"bar": "missed, with an error in a change of 13% (15% among films), against a bar of 10% and 69% for predicting no change", "least_change_taken_as_resolved": "17%"}}}, "atoms_in_the_cell": {"In": 26, "O": 63, "Si": 8, "Zn": 8}, "density_g_per_cm3": 5.989, "youngs_modulus_gpa": 115.776, "mean_coordination": 5.262, "mean_bond_length_angstrom": 2.06, "formation_energy_ev_per_atom": -2.035, "static_dielectric_constant": 13.182, "refractive_index": 2.017, "bulk_modulus_gpa": 108.733, "shear_modulus_gpa": 43.77, "electronic_dielectric_constant": 3.909, "hse06_gap_between_levels_at_gamma_ev": 2.646, "failures": [], "structure_from_the_learned_potential": {"cubic_cell_side_angstrom": 11.013, "positions_angstrom": {"In": [[0.921, 4.02, 10.36], [8.007, 3.059, 5.056], [5.015, 9.441, 4.1], [6.872, 0.355, 10.536], [10.413, 8.516, 7.497], [7.599, 4.437, 1.808], [3.207, 4.411, 7.513], [5.786, 8.461, 0.886], [2.026, 5.65, 4.664], [1.18, 0.036, 9.81], [5.55, 5.302, 4.385], [9.677, 1.744, 0.71], [2.375, 8.097, 1.454], [3.836, 2.053, 9.886], [9.483, 5.683, 5.133], [1.95, 2.315, 1.801], [4.951, 2.263, 2.962], [10.252, 0.019, 5.247], [4.2, 7.288, 6.773], [7.15, 8.46, 9.045], [7.501, 0.218, 6.675], [10.505, 7.995, 3.162], [0.648, 10.575, 2.028], [7.671, 10.871, 3.11], [9.614, 8.772, 0.088], [5.122, 5.391, 10.15]], "O": [[4.308, 5.937, 0.932], [3.222, 10.03, 5.195], [2.75, 7.58, 10.427], [7.32, 7.229, 7.329], [10.25, 3.848, 0.739], [0.022, 1.57, 2.246], [8.055, 4.777, 8.338], [6.913, 8.797, 2.67], [3.895, 5.335, 5.698], [2.453, 0.582, 2.876], [5.466, 7.514, 5.07], [10.492, 10.769, 0.155], [7.624, 9.439, 0.038], [5.391, 0.575, 6.502], [5.51, 0.232, 2.956], [2.557, 6.401, 2.732], [8.55, 7.462, 4.285], [6.685, 6.182, 2.736], [3.395, 4.141, 9.619], [2.226, 10.154, 0.542], [10.828, 0.671, 8.385], [9.86, 10.052, 3.305], [5.498, 5.451, 7.926], [7.801, 1.103, 1.379], [2.399, 7.572, 5.546], [8.899, 7.307, 1.73], [4.031, 4.305, 3.045], [3.996, 2.126, 4.878], [6.831, 10.448, 8.521], [6.19, 3.005, 6.126], [0.086, 6.152, 3.877], [9.063, 9.749, 6.484], [0.632, 5.945, 9.577], [2.704, 6.422, 8.056], [2.065, 4.341, 1.217], [6.108, 7.215, 10.321], [0.759, 1.545, 5.421], [5.908, 1.947, 9.603], [1.12, 3.651, 3.795], [1.628, 2.039, 10.618], [8.765, 1.851, 7.207], [1.486, 4.151, 6.247], [10.628, 3.371, 8.654], [6.743, 4.288, 0.011], [4.659, 8.693, 8.199], [8.468, 1.075, 4.676], [8.966, 4.412, 3.352], [3.2, 0.136, 9.07], [10.252, 6.512, 6.852], [4.18, 8.842, 2.22], [7.388, 5.219, 5.773], [0.652, 9.558, 5.889], [10.05, 3.644, 5.584], [5.046, 10.211, 10.964], [1.446, 8.967, 3.48], [6.543, 3.487, 3.443], [6.851, 9.958, 5.018], [0.283, 8.346, 1.262], [1.078, 8.529, 8.744], [3.874, 2.474, 7.477], [4.002, 1.957, 1.103], [8.789, 1.871, 9.792], [9.243, 8.126, 9.203]], "Si": [[3.294, 5.201, 1.901], [9.815, 1.928, 8.458], [1.751, 7.107, 9.204], [0.578, 3.173, 5.293], [4.885, 2.093, 6.265], [7.044, 5.607, 7.377], [1.936, 9.028, 5.047], [7.737, 7.408, 2.846]], "Zn": [[2.54, 0.862, 4.78], [3.922, 10.897, 1.489], [7.399, 8.279, 5.711], [10.757, 4.365, 2.553], [7.343, 3.269, 9.468], [3.639, 9.299, 9.863], [10.062, 5.212, 8.241], [4.763, 10.592, 7.954]]}}, "structure_relaxed_by_dft": {"cubic_cell_side_angstrom": 10.954, "positions_angstrom": {"In": [[0.937, 3.986, 10.28], [8.0, 3.058, 4.887], [4.98, 9.503, 4.123], [6.846, 0.37, 10.465], [10.339, 8.494, 7.477], [7.636, 4.46, 1.736], [3.258, 4.395, 7.475], [5.755, 8.429, 0.89], [2.002, 5.631, 4.668], [1.188, 10.906, 9.852], [5.483, 5.396, 4.277], [9.644, 1.761, 0.646], [2.354, 8.088, 1.492], [3.796, 2.033, 9.859], [9.417, 5.667, 5.109], [1.924, 2.337, 1.847], [4.952, 2.295, 2.917], [10.125, 0.116, 5.386], [4.152, 7.324, 6.703], [7.061, 8.427, 8.954], [7.338, 0.319, 6.581], [10.432, 7.95, 3.134], [0.596, 10.572, 2.106], [7.687, 10.829, 3.018], [9.555, 8.69, 0.077], [5.084, 5.347, 10.105]], "O": [[4.252, 5.892, 0.92], [3.149, 9.986, 5.172], [2.723, 7.533, 10.409], [7.205, 7.144, 7.255], [10.117, 3.876, 0.691], [10.932, 1.636, 2.253], [8.066, 4.706, 8.243], [6.909, 8.793, 2.634], [3.908, 5.354, 5.667], [2.436, 0.619, 2.916], [5.415, 7.554, 5.012], [10.404, 10.697, 0.214], [7.581, 9.403, 0.023], [5.092, 0.34, 6.362], [5.495, 0.277, 2.907], [2.565, 6.408, 2.769], [8.47, 7.403, 4.261], [6.608, 6.185, 2.645], [3.291, 4.102, 9.589], [2.195, 10.112, 0.628], [10.876, 0.542, 8.374], [9.797, 9.985, 3.318], [5.48, 5.269, 7.935], [7.754, 1.17, 1.322], [2.309, 7.547, 5.562], [8.838, 7.216, 1.697], [3.96, 4.28, 3.033], [4.04, 2.202, 4.86], [6.773, 10.453, 8.444], [6.442, 2.438, 6.199], [0.08, 6.118, 3.842], [8.915, 9.653, 6.485], [0.615, 5.906, 9.501], [2.729, 6.409, 8.035], [1.95, 4.378, 1.247], [6.074, 7.166, 10.279], [0.785, 1.56, 5.454], [5.866, 1.958, 9.559], [1.129, 3.646, 3.802], [1.564, 1.999, 10.629], [9.021, 1.594, 6.993], [1.504, 4.154, 6.258], [10.658, 3.279, 8.556], [6.732, 4.272, 10.933], [4.702, 8.608, 8.2], [8.497, 1.124, 4.487], [8.937, 4.419, 3.317], [3.165, 0.124, 9.063], [10.206, 6.496, 6.804], [4.173, 8.814, 2.244], [7.248, 5.083, 5.725], [0.583, 9.542, 5.881], [9.996, 3.655, 5.579], [5.012, 10.18, 10.91], [1.406, 8.931, 3.465], [6.494, 3.554, 3.414], [6.851, 9.987, 4.938], [0.272, 8.233, 1.229], [1.065, 8.504, 8.731], [3.977, 2.474, 7.462], [3.957, 1.996, 1.095], [8.769, 1.816, 9.626], [9.149, 8.058, 9.14]], "Si": [[3.228, 5.194, 1.903], [9.879, 1.815, 8.362], [1.741, 7.07, 9.167], [0.585, 3.178, 5.306], [4.889, 1.941, 6.236], [6.992, 5.519, 7.329], [1.861, 9.003, 5.038], [7.682, 7.384, 2.811]], "Zn": [[2.556, 0.906, 4.824], [3.895, 10.864, 1.514], [7.438, 8.331, 5.709], [10.734, 4.38, 2.501], [7.331, 3.241, 9.383], [3.64, 9.206, 9.841], [10.06, 5.144, 8.161], [4.735, 10.541, 8.022]]}}, "run_times": ["r²SCAN response to a field in our DFT code, 4 runs (105 atoms): 28 to 31 s each on one H100."]}